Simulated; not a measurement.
{"formula": "Ac(CN2)F", "space_group": "P2_1/m", "property": "effective masses", "method": {"name": "r²SCAN without spin–orbit coupling or phonons, as the bare bands' conductivity masses, averaged over each edge's carriers at 300 K", "program": "The DFT code and BoltzTraP2 26.3.1", "known_error": "In our tests against HSE06 with spin–orbit coupling, r²SCAN's mean masses were 8% off for the electrons of 12 semiconductors and 13% off for the holes of nine, which were mostly too light."}, "notes": ["A carrier's mass is the harmonic mean over directions.", "The distance to the next band is the least at one k-point, among the states within 0.1 eV of the edge.", "Spin–orbit coupling on its heavy atoms can change the masses markedly.", "Coordinates of k are in the reciprocal axes of the conventional cell.", "The remaining notes are on the crystal's structure and ground state.", "The gap in r²SCAN is typically 20 to 30% too narrow, by our tests."], "structure": {"cell": {"a": 5.453, "b": 4.159, "c": 6.683, "beta": 104.74}, "sites": [["Ac", "2e", 0.1883, 0.25, 0.2978], ["C", "2e", 0.3336, 0.25, 0.8151], ["N", "2e", 0.1514, 0.25, 0.8919], ["N", "2e", 0.5066, 0.25, 0.7283], ["F", "2e", 0.8346, 0.25, 0.4735]], "relaxed_in": "r²SCAN", "starting_structure": "a calculated one from the Alexandria database"}, "values": {"electron_mass_mₑ": 0.95, "electron_masses_by_direction_mₑ": {"at 3° from a": 0.86, "along b": 0.9, "at 3° from the normal to the ab plane": 1.1}, "electron_density_of_states_mass_mₑ": 0.94, "effective_density_of_conduction_states_at_300_K_per_cm3": 2.3e+19, "conduction_bottom_at": "zone-boundary point k = (0.5, 0, 0)", "distance_to_the_next_conduction_band_eV": 1.08, "hole_mass_mₑ": 1.2, "hole_masses_by_direction_mₑ": {"at 16° from c": 0.67, "at 16° from the normal to the bc plane": 1.5, "along b": 3.5}, "hole_density_of_states_mass_mₑ": 1.5, "effective_density_of_valence_states_at_300_K_per_cm3": 4.8e+19, "valence_top_at": "zone-boundary point k = (0.5, 0, −0.5)", "distance_to_the_next_valence_band_eV": 0.06}, "ground_state": {"method": "r²SCAN", "program": "dft", "energy_above_hull_meV_per_atom": 7, "magnetic_order": "none"}, "notes_on_the_results": {"notes": ["The remaining notes are on the crystal's structure and ground state.", "The crystal lies 7 meV per atom above another structure of this formula, one built by analogy with a form of LaCN₂F, in space group Cmcm."]}, "run_times": {"this_property": ["r²SCAN single point with band energies (10 atoms, 60 k-points, bands at 104 k-points): 14 s on 4 vCPUs (Intel Xeon).", "r²SCAN single point with band energies, 4 runs (10 atoms, 60 k-points): from 12 s (bands at 258 k-points) to 20 s (bands at 320 k-points) on 16 vCPUs (Intel Xeon), summing to 62 s.", "BoltzTraP2, band interpolation and Boltzmann transport (10 atoms, 3 bands, 622 irreducible k-points): 6 s on 4 vCPUs (Intel Xeon).", "Together these used 18 vCPU-minutes."]}}